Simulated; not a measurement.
{"formula": "K2AgNiCl6", "space_group": "I4/m", "property": "band gap", "method": {"name": "HSE06, without phonons or spin–orbit coupling", "program": "dft", "known_error": "In our tests on 44 magnetic insulators of 3d metals, HSE06 missed the measured gap, mostly an edge of absorption, by 0.7 eV on average, and was usually too wide."}, "notes": ["The least direct gap is taken within one spin.", "HSE06's band edges were sought on its k-mesh, at points where the ground state's bands lie at or near their edges, and where its own levels pointed to a narrower gap. So a place that symmetry doesn't fix is usually taken from those bands, and is only rough.", "HSE06 can hold up moments and open a false gap in a compound that is really a metal, as many with one d electron or a mixed valence are.", "Coordinates of k are in the reciprocal axes of the conventional cell.", "The remaining notes are on the crystal's structure and ground state.", "r²SCAN+U can choose the wrong magnetic order, or give one to a crystal that really has none.", "With a U, an order of the d orbitals can distort a crystal far more than it really does."], "caution": "The crystal's structure or ground state is in some doubt; see the notes after the results.", "values": {"band_gap_eV": 0.72, "gap_type": "indirect", "valence_top_at": "Γ", "conduction_bottom_at": "near k = (0.5, 0, 0.02)", "least_direct_gap_eV": 1.04, "least_direct_gap_at": "near k = (0.42, 0, 0)", "sizes_of_the_largest_moments_within_atomic_spheres_μB": {"Ni": 1.62, "Ag": 0.35}}, "structure": {"cell": {"a": 6.762, "c": 10.588}, "sites": [["K", "4d", 0, 0.5, 0.25], ["Ag", "2a", 0, 0, 0], ["Ni", "2b", 0, 0, 0.5], ["Cl", "4e", 0, 0, 0.2778], ["Cl", "8h", 0.1964, 0.3084, 0]], "relaxed_in": "r²SCAN+U (U = 2.4 eV on Ni)", "starting_structure": "a calculated one from the Open Quantum Materials Database"}, "ground_state": {"method": "r²SCAN+U", "program": "dft", "energy_above_hull_meV_per_atom": 32, "band_gap_eV": 0.08, "magnetic_order": "ferrimagnetic", "kind_of_order_is_decided_in_this_method": false}, "notes_on_the_results": {"notes": ["Both edges belong to the majority spin.", "The remaining notes are on the crystal's structure and ground state.", "The crystal's relaxation began in space group R-3 with 10 atoms in the primitive cell, and didn't keep that symmetry, though it ended within 0.03 Å of some that it had lacked.", "The magnetic order is undecided, since the lowest states are too close to rank with confidence."]}, "run_times": {"this_property": ["HSE06 single point with band energies, 4 runs (10 atoms, 3×3×3 k-mesh, spin-polarised): from 35 s (bands at 10 k-points) to 45 s (bands at 15 k-points) on 16 vCPUs (Intel Xeon), summing to 2.6 min.", "PBEsol+U single point, 2 runs (10 atoms, 12 k-points, spin-polarised): 6 to 10 s each on 4 vCPUs (Intel Xeon).", "PBEsol+U search for the lowest filling of the orbitals (10 atoms, 12 k-points, spin-polarised, light settings): 11 s on 4 vCPUs (Intel Xeon).", "Together these used 44 vCPU-minutes."]}}